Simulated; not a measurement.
{"formula": "Y2CuZn4Al3", "space_group": "P-4m2", "property": "plasma frequency and Fermi velocity", "method": {"name": "r²SCAN", "program": "The DFT code and BoltzTraP2 26.3.1", "known_error": "In our tests on 28 metals, its plasma frequencies missed the measured ones by 13% in the median and were mostly too high, most of all in the magnets Fe and FeSn, at 1.7 and 2.6 times the measured."}, "notes": ["BoltzTraP2 interpolated the bands from 720 irreducible k-points. The sums over the Fermi surface are at 300 K, without spin–orbit coupling. The plasma frequency is Drude's, unscreened. All electrons are taken to have one mean free path λ, which isn't calculated. Correlations that make electrons heavier are left out."], "structure": {"cell": {"a": 4.131, "c": 10.499}, "sites": [["Y", "2g", 0, 0.5, 0.2462], ["Cu", "1a", 0, 0, 0], ["Zn", "1c", 0.5, 0.5, 0.5], ["Zn", "1d", 0, 0, 0.5], ["Zn", "2g", 0, 0.5, 0.8691], ["Al", "1b", 0.5, 0.5, 0], ["Al", "2g", 0, 0.5, 0.6388]], "relaxed_in": "r²SCAN", "starting_structure": "a calculated one from the Alexandria database"}, "values": {"plasma_frequency_eV": 5.18, "rms_fermi_velocity_1e5_m_per_s": 7.52, "resistivity_times_mean_free_path_1e-16_ohm_m2": 14.4, "lowest_plasma_frequency_eV": 4.94, "highest_plasma_frequency_eV": 5.3, "resistivity_times_mean_free_path_along_best_axis_1e-16_ohm_m2": 13.5, "resistivity_times_mean_free_path_along_worst_axis_1e-16_ohm_m2": 16.6}, "ground_state": {"method": "r²SCAN", "program": "dft", "energy_above_hull_meV_per_atom": 71, "magnetic_order": "none"}, "notes_on_the_results": {"notes": ["The plasma frequency is 5.30 eV in the ab plane and 4.94 along c, with a root mean square of 5.18. On their own k-mesh, these sums have 0.33 states per eV and atom at the Fermi level.", "The resistivity times λ is 13.5 × 10⁻¹⁶ Ω m² in the ab plane and 16.6 along c, with a harmonic mean of 14.4."]}, "run_times": {"this_property": ["r²SCAN single point with band energies (10 atoms, 256 k-points, bands at 50 k-points): 19 s on 4 vCPUs (AMD EPYC).", "r²SCAN single point with band energies, 6 runs (10 atoms, 256 k-points): from 12 s (bands at 126 k-points) to 24 s (bands at 720 k-points) on 16 vCPUs (AMD EPYC), summing to 1.7 min.", "BoltzTraP2, band interpolation and Boltzmann transport, 4 runs (10 atoms, 6 bands): from 7 s (50 irreducible k-points) to 11 s (720 irreducible k-points) on 4 vCPUs (AMD EPYC), summing to 35 s.", "Together these used 31 vCPU-minutes."]}}